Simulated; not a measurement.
{"formula": "TiTaC2", "space_group": "R-3m", "property": "phonon-limited electrical resistivity", "method": {"name": "Harmonic phonons and their coupling to the electrons by linear response in r²SCAN, without spin–orbit coupling, and then the Boltzmann equation, whose result our own script scales to the converged plasma energy", "program": "dft", "known_error": "In our tests it gave 0.35 to 1.6 times the measured resistivities of 37 compounds, and typically 0.85 times."}, "notes": ["The mesh of phonons stands for a supercell 12 Å wide. The electrons' smearing of 0.4 eV, with which the phonons were calculated, can hide a weak charge-density wave. For the sums over the Fermi surface, the phonons and their coupling were interpolated onto a much denser mesh.", "The resistivity that is given without an axis is the inverse of the conductivity's mean over directions, the mean free path is a mean too, and the plasma energy a root mean square.", "The wire is a square one along the best of three directions at right angles, whose walls scatter every electron diffusely. Wires in other directions may differ: in our two tests on cubic metals, they gave up to 7% more in NiAl, and about twice as much in ReO₃.", "Spin–orbit coupling is left out, which may matter with Ta.", "In our tests on 20 superconductors, λ in r²SCAN was typically 1.5 times the value inferred from experiment."], "caution": "Some of these results are doubtful; see the notes after them.", "structure": {"cell": {"a": 3.114, "c": 15.209}, "sites": [["Ti", "3a", 0, 0, 0], ["Ta", "3b", 0, 0, 0.5], ["C", "6c", 0, 0, 0.251]], "relaxed_in": "r²SCAN", "starting_structure": "a calculated one from the Materials Project"}, "values": {"resistivity_300K_microohm_cm": 15, "resistivity_by_axis_300K_microohm_cm": {"a": 16, "c": 15}, "resistivity_rise_300K_percent_per_K": 0.46, "resistivity_77K_microohm_cm": 1.4, "resistivity_of_8nm_wire_along_best_of_three_axes_300K_microohm_cm": 29, "current_weighted_mean_free_path_300K_nm": 6.4, "drude_lifetime_300K_fs": 7.9, "electronic_thermal_conductivity_by_wiedemann_franz_300K_W_per_m_K": 48, "plasma_energy_eV": 6.4, "plasma_energy_by_axis_eV": {"a": 6.3, "c": 6.5}, "root_mean_square_fermi_speed_1e6_m_per_s": 0.76, "states_of_both_spins_at_fermi_level_per_eV_per_atom": 0.28, "electron_phonon_coupling_lambda": 0.53, "transport_electron_phonon_coupling": 0.67, "phonon_energy_below_which_half_of_the_transport_coupling_lies_meV": 33, "phonon_energy_below_which_half_of_the_resistivity_at_77K_lies_meV": 17}, "ground_state": {"method": "r²SCAN", "program": "dft", "energy_above_hull_meV_per_atom": 10, "magnetic_order": "none"}, "notes_on_the_results": {"notes": ["In μΩ cm, the resistivity is 1207 times the transport coupling, λ_tr, over the square of the plasma energy in eV, times 0.79 for how fully 300 K excites the phonons, and times 0.97 for the rest: the current favours the states that scatter least, and the bands change within kT of the Fermi level. The rise with temperature and the value at 77 K are by Ziman's formula, which at 77 K lay 10 to 80% above the full Boltzmann equation in our tests.", "The mean free path isn't scaled to the converged plasma energy, and its convergence with the mesh for the Fermi surface wasn't checked. With an eighth of the points on the mesh for the Fermi surface, the resistivity comes out 2% higher, and changes by up to 3% along single directions, and the wire's differs by 3%. The full mesh's density of states is within 3% of the converged one. The phonons' own mesh wasn't refined.", "The remaining notes are on the crystal's structure and ground state.", "The crystal lies 10 meV per atom above another structure of this formula, one from our own calculations in space group I4_1/amd."]}, "run_times": {"this_property": ["r²SCAN single point (4 atoms, 256 k-points): 4 s on 4 vCPUs (AMD EPYC).", "r²SCAN relaxation (4 atoms, 864 k-points, 4 steps): 7 s on 4 vCPUs (Intel Xeon 6975P-C).", "r²SCAN relaxation (4 atoms, 5,324 k-points, 3 steps): 6 s on 16 vCPUs (AMD EPYC).", "r²SCAN DFPT electron–phonon coupling with its ground state, Boltzmann resistivity and Eliashberg equations (4 atoms, 864 k-points, 32-point q-mesh, 16,384-point fine k- and q-mesh): 24 min on 16 vCPUs (Intel Xeon).", "Together these used 6.5 vCPU-hours."]}}